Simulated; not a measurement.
{"material": "CaZr₀.₅Sn₀.₅O₃/K₀.₅Ag₀.₅Ta₀.₅Sb₀.₅O₃ on K₀.₅Ag₀.₅Ta₀.₅Sb₀.₅O₃(001)", "family": "junctions of perovskite oxides", "design": {"substrate": "K0.5Ag0.5Ta0.5Sb0.5O3", "face": "001", "first": "CaZr0.5Sn0.5O3", "second": "K0.5Ag0.5Ta0.5Sb0.5O3"}, "junction": "CaZr₀.₅Sn₀.₅O₃/K₀.₅Ag₀.₅Ta₀.₅Sb₀.₅O₃ on K₀.₅Ag₀.₅Ta₀.₅Sb₀.₅O₃(001)", "structure": "perovskite", "substrate": "K₀.₅Ag₀.₅Ta₀.₅Sb₀.₅O₃", "face": "(001)", "method": {"program": "dft", "version": "0.2.0 for most permittivities and relaxations of superlattices", "settings": "PAW at 520 eV. Each layer is relaxed in r²SCAN as a strained bulk crystal. Its band edges are those of a dielectric-dependent hybrid, which is PBE0 with its share of exact exchange set once to the inverse of the layer's electronic permittivity in r²SCAN. r²SCAN adds the shifts from a finer k-mesh and from spin–orbit coupling. The potentials at the atoms of an r²SCAN superlattice line up the two layers, whose middles are held while the interfaces relax, and the barriers are the mean of its two interfaces'."}, "check_against_measurements": {"summary": "The barrier for holes was compared with five measured junctions (Schafranek et al., 2011; Treske et al., 2015; Baniecki et al., 2017; Kim et al., 2019; Hoffmann et al., 2026), which are too few for a verdict. Two of the five are photoemission values that their authors think 0.3 and 0.4 eV too small, and two more junctions were left out since laboratories disagree. Its mean error was 0.58 eV in a value, more than the measured values' mean size of 0.34 eV, and 0.43 eV in a change between two junctions, which beats predicting no change (0.73 eV) only through one of the five. Two barriers calculated as 1.1 eV were measured as 0.16 and 0.30 eV, and one calculated as −0.54 eV as 0.15 eV. HSE06, which hadn't been chosen beforehand, did better on the same five, with 0.37 eV in a value and 0.16 eV in a change. The barrier for electrons did worse than predicting no change, with a mean error of 1.2 eV on six junctions, whose values were derived from valence offsets and gaps, or from tunnelling fits that their authors call underestimates (Kim et al., 2017 and 2019; Cho et al., 2021). Alloys and the gaps are unchecked.", "properties": {"barrier for holes": {"bar": "missed, with too few cases, an error in a change of 0.43 eV, against a bar of 0.35 and 0.73 for predicting no change, and an error in a value of 0.58 eV, against a bar of 0.17", "least_change_taken_as_resolved": "0.75 eV"}}, "failed": {"barrier for electrons": "an error in a change of 0.83 eV, against a bar of 0.13 and 0.27 for predicting no change"}}, "warnings": "An alloy is one small ordered cell, the interfaces are undoped, and the atoms don't vibrate. Whether a layer could be grown, or would relax its strain, separate or take another structure, is untested. Each bulk layer keeps a centre of inversion, so a ferroelectric is calculated unpolarised. The superlattice's free planes can polarise. In five junctions with a titanate, barring their moves in the plane changed the r²SCAN line-up by up to 0.05 eV. Relaxed in the DFT code's r²SCAN, eleven alloys' lattice constants lay from 0.1% below to 0.8% above the interpolated ones, so an alloy's strains can be out by that much. Two B cations in equal amounts are in rock-salt order, whose gap may be far from a random alloy's. The layers share an AO plane at one interface and a BO₂ plane at the other, and the barriers are the mean of the two. Those planes leave no charge even where the cations' valences differ, so any electron gas is left out.", "definitions": "The barrier for electrons is the second layer's conduction edge less the first's, and that for holes is the first's valence edge less the second's. Of the four methods, the last is the result, and the only one that the check against measurements speaks of. The substrate only sets the lattice in the plane. Strain is positive under tension, against a lattice that in an alloy is interpolated linearly between calculated ones.", "barriers_from_the_first_layer_into_the_second_eV": {"r²SCAN": {"electrons": -1.36, "holes": -0.347}, "HSE06": {"electrons": -1.367, "holes": -0.295}, "dielectric-dependent hybrid": {"electrons": -1.468, "holes": -0.47}, "that hybrid with spin–orbit coupling": {"electrons": -1.482, "holes": -0.511}}, "calculated_alignment": "straddling (type I)", "layers": [{"material": "CaZr₀.₅Sn₀.₅O₃", "is_an_ordered_model_of_an_alloy": true, "strains_along_the_cell_vectors_in_the_plane_percent": [-0.91, -0.91], "principal_strains_in_the_plane_percent": [-0.91, -0.91], "strain_along_the_growth_percent": 0.61, "mean_bonds_A": {"Zr–O": 2.086, "Sn–O": 2.057}, "mean_B_O_B_angles_degrees": {"in the plane": 146.4, "across the plane": 146.6}, "electronic_permittivity_r2scan": 4.01, "share_of_exact_exchange": 0.249, "orbitals_of_the_edges_r2scan": {"valence": {"O 2p": 0.99}, "conduction": {"O 2s": 0.09, "O 2p": 0.11, "Zr 5s": 0.011, "Zr 4d": 0.503, "Sn 5s": 0.285}}, "gap_eV": {"r²SCAN": 4.952, "HSE06": 6.026, "dielectric-dependent hybrid": 6.774, "that hybrid with spin–orbit coupling": 6.77}, "structure_before_relaxing_A": {"symbols": ["O", "O", "O", "O", "O", "O", "O", "O", "O", "O", "O", "O", "Zr", "Sn", "Sn", "Zr", "Ca", "Ca", "Ca", "Ca"], "cell": [[5.581, 0.0, 0.0], [0.0, 5.581, 0.0], [0.0, 0.0, 8.008592]], "positions": [[1.255725, 1.534775, -0.200211], [4.046225, 1.255725, 0.200211], [1.534775, 4.325275, -0.200211], [4.325275, 4.046225, 0.200211], [0.279055, 0.0, 2.002148], [2.511445, 2.7905, 2.002148], [1.255725, 1.534775, 4.204507], [4.046225, 1.255725, 3.804085], [1.534775, 4.325275, 4.204507], [4.325275, 4.046225, 3.804085], [-0.279055, 0.0, 6.006444], [3.069555, 2.7905, 6.006444], [0.0, 0.0, 0.0], [2.7905, 2.7905, 0.0], [0.0, 0.0, 4.004296], [2.7905, 2.7905, 4.004296], [2.7905, 0.0, 2.002148], [0.0, 2.7905, 2.002148], [2.7905, 0.0, 6.006444], [0.0, 2.7905, 6.006444]]}, "structure_after_relaxing_A": {"symbols": ["O", "O", "O", "O", "O", "O", "O", "O", "O", "O", "O", "O", "Zr", "Sn", "Sn", "Zr", "Ca", "Ca", "Ca", "Ca"], "cell": [[5.581, 0.0, 0.0], [0.0, 5.581, 0.0], [-0.028575, 0.0, 8.013626]], "positions": [[1.092253, 1.687703, 7.571536], [3.878289, 1.116153, 0.424141], [1.674137, 4.464847, 7.589485], [4.460172, 3.893297, 0.442089], [0.559263, 0.202328, 2.017618], [2.216949, 2.992828, 1.989195], [1.073501, 1.674347, 4.430953], [3.89704, 1.102797, 3.564724], [1.655385, 4.478203, 4.448902], [4.478924, 3.906653, 3.582672], [4.993162, -0.202328, 5.996008], [3.335476, 2.588172, 6.024431], [-0.0, -0.0, 0.0], [2.7905, 2.7905, -0.0], [-0.014287, -0.0, 4.006813], [2.776213, 2.7905, 4.006813], [2.843551, -0.261435, 1.987358], [-0.067338, 2.529065, 2.019455], [2.708874, 0.261435, 6.026268], [0.038763, 3.051935, 5.994171]]}}, {"material": "K₀.₅Ag₀.₅Ta₀.₅Sb₀.₅O₃", "is_an_ordered_model_of_an_alloy": true, "strains_along_the_cell_vectors_in_the_plane_percent": [0.0, 0.0], "principal_strains_in_the_plane_percent": [0.0, 0.0], "strain_along_the_growth_percent": 0.26, "mean_bonds_A": {"Ta–O": 1.979, "Sb–O": 1.974}, "mean_B_O_B_angles_degrees": {"in the plane": 175.5, "across the plane": 174.4}, "electronic_permittivity_r2scan": 4.53, "share_of_exact_exchange": 0.221, "orbitals_of_the_edges_r2scan": {"valence": {"O 2p": 0.447, "Ag 4d": 0.551}, "conduction": {"O 2s": 0.205, "O 2p": 0.135, "Ta 6s": 0.008, "Ta 5d": 0.282, "Sb 5s": 0.369}}, "gap_eV": {"r²SCAN": 3.245, "HSE06": 4.364, "dielectric-dependent hybrid": 4.836, "that hybrid with spin–orbit coupling": 4.777}, "structure_before_relaxing_A": {"symbols": ["O", "O", "O", "O", "O", "O", "O", "O", "O", "O", "O", "O", "Ta", "Sb", "Sb", "Ta", "K", "Ag", "K", "Ag"], "cell": [[5.581, 0.0, 0.0], [0.0, 5.581, 0.0], [0.0, 0.0, 7.893]], "positions": [[1.255725, 1.534775, -0.197318], [4.046225, 1.255725, 0.197318], [1.534775, 4.325275, -0.197318], [4.325275, 4.046225, 0.197318], [0.27906, 0.0, 1.97325], [2.51144, 2.7905, 1.97325], [1.255725, 1.534775, 4.143818], [4.046225, 1.255725, 3.749182], [1.534775, 4.325275, 4.143818], [4.325275, 4.046225, 3.749182], [-0.27906, 0.0, 5.91975], [3.06956, 2.7905, 5.91975], [0.0, 0.0, 0.0], [2.7905, 2.7905, 0.0], [0.0, 0.0, 3.9465], [2.7905, 2.7905, 3.9465], [2.7905, 0.0, 1.97325], [0.0, 2.7905, 1.97325], [2.7905, 0.0, 5.91975], [0.0, 2.7905, 5.91975]]}, "structure_after_relaxing_A": {"symbols": ["O", "O", "O", "O", "O", "O", "O", "O", "O", "O", "O", "O", "Ta", "Sb", "Sb", "Ta", "K", "Ag", "K", "Ag"], "cell": [[5.581, 0.0, 0.0], [0.0, 5.581, 0.0], [0.000643, 4.4e-05, 7.913211]], "positions": [[1.36364, 1.431743, 7.818171], [4.151025, 1.363296, 7.8e-05], [1.430618, 4.217748, 7.913133], [4.218003, 4.1493, 0.095041], [0.053449, 0.080351, 1.980414], [2.709475, 2.737894, 1.97617], [1.359513, 1.427151, 4.051623], [4.154489, 1.360918, 3.955629], [1.427154, 4.220126, 3.957582], [4.22213, 4.153893, 3.861588], [5.528194, -0.080307, 5.932798], [2.872168, 2.84315, 5.937041], [-0.0, -0.0, -0.0], [2.7905, 2.7905, -0.0], [0.000322, 2.2e-05, 3.956606], [2.790822, 2.790522, 3.956606], [2.792939, -0.002484, 1.978261], [0.002848, 2.787903, 1.978502], [2.788704, 0.002528, 5.93495], [-0.002205, 2.793141, 5.934709]]}}], "superlattice": {"thicknesses_A": {"CaZr₀.₅Sn₀.₅O₃": 22.0, "K₀.₅Ag₀.₅Ta₀.₅Sb₀.₅O₃": 25.7}, "atoms_held": [1, 3, 6, 8, 11, 14, 17, 20, 23, 26, 29, 31, 34, 36, 39, 42, 45, 48, 51, 53, 56, 59, 63, 66, 70, 73, 76, 79, 82, 85, 89, 92, 95, 98, 102, 105, 108, 111, 115, 118], "structure_before_relaxing_A": {"symbols": ["O", "O", "O", "O", "O", "O", "O", "O", "O", "O", "O", "O", "O", "O", "O", "O", "O", "O", "O", "O", "O", "O", "O", "O", "O", "O", "O", "O", "O", "O", "O", "O", "O", "Zr", "Zr", "Zr", "Sn", "Sn", "Sn", "Sn", "Sn", "Zr", "Zr", "Zr", "Ca", "Ca", "Ca", "Ca", "Ca", "Ca", "Ca", "Ca", "Ca", "Ca", "Ca", "O", "O", "O", "O", "O", "O", "O", "O", "O", "O", "O", "O", "O", "O", "O", "O", "O", "O", "O", "O", "O", "O", "O", "O", "O", "O", "O", "O", "O", "O", "O", "O", "O", "O", "O", "O", "O", "O", "O", "Ta", "Ta", "Ta", "Sb", "Sb", "Sb", "Sb", "Sb", "Sb", "Sb", "Ta", "Ta", "Ta", "K", "K", "K", "Ag", "Ag", "Ag", "K", "K", "K", "K", "Ag", "Ag", "Ag"], "cell": [[5.581, 0.0, 0.0], [0.0, 5.581, 0.0], [-0.076492, 0.000143, 47.755407]], "positions": [[1.044336, 1.687846, 47.313317], [1.092253, 1.687703, 7.571536], [1.063678, 1.687703, 15.585162], [3.849714, 1.116153, 8.437767], [3.821139, 1.116153, 16.451393], [1.62622, 4.46499, 47.331266], [1.674137, 4.464847, 7.589485], [1.645562, 4.464847, 15.603111], [4.431597, 3.893297, 8.455715], [4.403022, 3.893297, 16.469341], [0.559263, 0.202328, 2.017618], [0.530688, 0.202328, 10.031244], [0.502113, 0.202328, 18.04487], [2.216949, 2.992828, 1.989195], [2.188374, 2.992828, 10.002821], [2.159799, 2.992828, 18.016447], [1.073501, 1.674347, 4.430953], [1.044926, 1.674347, 12.444579], [1.016351, 1.674347, 20.458205], [3.89704, 1.102797, 3.564724], [3.868465, 1.102797, 11.57835], [3.83989, 1.102797, 19.591976], [1.655385, 4.478203, 4.448902], [1.62681, 4.478203, 12.462528], [1.598235, 4.478203, 20.476154], [4.478924, 3.906653, 3.582672], [4.450349, 3.906653, 11.596298], [4.421774, 3.906653, 19.609924], [4.993162, 5.378672, 5.996008], [4.964587, 5.378672, 14.009634], [3.335476, 2.588172, 6.024431], [3.306901, 2.588172, 14.038057], [3.278326, 2.588172, 22.051683], [-0.0, 0.0, 0.0], [5.552425, 5.581, 8.013626], [5.52385, 5.581, 16.027252], [2.761925, 2.7905, 8.013626], [2.73335, 2.7905, 16.027252], [5.566713, 5.581, 4.006813], [5.538138, 5.581, 12.020439], [5.509563, 5.581, 20.034065], [2.776213, 2.7905, 4.006813], [2.747638, 2.7905, 12.020439], [2.719063, 2.7905, 20.034065], [2.843551, 5.319565, 1.987358], [2.814976, 5.319565, 10.000984], [2.786401, 5.319565, 18.01461], [5.513662, 2.529065, 2.019455], [5.485087, 2.529065, 10.033081], [5.456512, 2.529065, 18.046707], [2.708874, 0.261435, 6.026268], [2.680299, 0.261435, 14.039894], [0.038763, 3.051935, 5.994171], [0.010188, 3.051935, 14.007797], [-0.018387, 3.051935, 22.021423], [1.284576, 1.43171, 23.920734], [1.285219, 1.431754, 31.833945], [1.285862, 1.431798, 39.747156], [4.072604, 1.363307, 24.015852], [4.073247, 1.363351, 31.929063], [4.07389, 1.363395, 39.842274], [4.151025, 1.363296, 7.8e-05], [1.351554, 4.217715, 24.015696], [1.352197, 4.217759, 31.928907], [1.35284, 4.217803, 39.842118], [4.139582, 4.149311, 24.110815], [4.140225, 4.149355, 32.024026], [4.140868, 4.149399, 39.937237], [4.218003, 4.1493, 0.095041], [-0.024972, 0.080362, 25.996188], [-0.024329, 0.080406, 33.909399], [-0.023686, 0.08045, 41.82261], [2.631054, 2.737905, 25.991944], [2.631697, 2.737949, 33.905155], [2.63234, 2.737993, 41.818366], [1.281092, 1.427162, 28.067397], [1.281735, 1.427206, 35.980608], [1.282378, 1.42725, 43.893819], [4.076068, 1.360929, 27.971403], [4.076711, 1.360973, 35.884614], [4.077354, 1.361017, 43.797825], [1.348733, 4.220137, 27.973356], [1.349376, 4.220181, 35.886567], [1.350019, 4.220225, 43.799778], [4.143709, 4.153904, 27.877362], [4.144352, 4.153948, 35.790573], [4.144995, 4.153992, 43.703784], [5.44913, 5.50066, 22.035361], [5.449773, 5.500704, 29.948572], [5.450416, 5.500748, 37.861783], [5.451059, 5.500792, 45.774994], [2.793747, 2.843161, 29.952815], [2.79439, 2.843205, 37.866026], [2.795033, 2.843249, 45.779237], [5.502579, 5.581011, 24.015774], [5.503222, 5.581055, 31.928985], [5.503865, 5.581099, 39.842196], [2.712079, 2.790511, 24.015774], [2.712722, 2.790555, 31.928985], [2.713365, 2.790599, 39.842196], [2.7905, 2.7905, -0.0], [5.502901, 5.581033, 27.97238], [5.503544, 5.581077, 35.885591], [5.504187, 5.581121, 43.798802], [2.712401, 2.790533, 27.97238], [2.713044, 2.790577, 35.885591], [2.713687, 2.790621, 43.798802], [2.714518, 5.578527, 25.994035], [2.715161, 5.578571, 33.907246], [2.715804, 5.578615, 41.820457], [5.505427, 2.787914, 25.994276], [5.50607, 2.787958, 33.907487], [5.506713, 2.788002, 41.820698], [2.70964, 0.002495, 22.037513], [2.710283, 0.002539, 29.950724], [2.710926, 0.002583, 37.863935], [2.711569, 0.002627, 45.777146], [5.500374, 2.793152, 29.950483], [5.501017, 2.793196, 37.863694], [5.50166, 2.79324, 45.776905]]}, "structure_after_relaxing_A": {"symbols": ["O", "O", "O", "O", "O", "O", "O", "O", "O", "O", "O", "O", "O", "O", "O", "O", "O", "O", "O", "O", "O", "O", "O", "O", "O", "O", "O", "O", "O", "O", "O", "O", "O", "Zr", "Zr", "Zr", "Sn", "Sn", "Sn", "Sn", "Sn", "Zr", "Zr", "Zr", "Ca", "Ca", "Ca", "Ca", "Ca", "Ca", "Ca", "Ca", "Ca", "Ca", "Ca", "O", "O", "O", "O", "O", "O", "O", "O", "O", "O", "O", "O", "O", "O", "O", "O", "O", "O", "O", "O", "O", "O", "O", "O", "O", "O", "O", "O", "O", "O", "O", "O", "O", "O", "O", "O", "O", "O", "O", "Ta", "Ta", "Ta", "Sb", "Sb", "Sb", "Sb", "Sb", "Sb", "Sb", "Ta", "Ta", "Ta", "K", "K", "K", "Ag", "Ag", "Ag", "K", "K", "K", "K", "Ag", "Ag", "Ag"], "cell": [[5.581, 0.0, 0.0], [0.0, 5.581, 0.0], [-0.076492, 0.000143, 47.755407]], "positions": [[1.020772, 1.771038, 47.533919], [1.092253, 1.687703, 7.571536], [1.06433, 1.679652, 15.554574], [3.849714, 1.116153, 8.437767], [3.795978, 1.097004, 16.431874], [1.614568, 4.463937, 47.717124], [1.674137, 4.464847, 7.589485], [1.637574, 4.45849, 15.6114], [4.431597, 3.893297, 8.455715], [4.397733, 3.890005, 16.488064], [0.463021, 0.218575, 2.030944], [0.530688, 0.202328, 10.031244], [0.47485, 0.237642, 18.021433], [2.281362, 2.898166, 1.990074], [2.188374, 2.992828, 10.002821], [2.172491, 2.946825, 17.999134], [1.067097, 1.673538, 4.43604], [1.044926, 1.674347, 12.444579], [0.912047, 1.736746, 20.413552], [3.854847, 1.071555, 3.615302], [3.868465, 1.102797, 11.57835], [3.838331, 1.127266, 19.605384], [1.655467, 4.483378, 4.408353], [1.62681, 4.478203, 12.462528], [1.505207, 4.418705, 20.246965], [4.492457, 3.878854, 3.602237], [4.450349, 3.906653, 11.596298], [4.353886, 3.943633, 19.712476], [4.990674, 5.370047, 6.001325], [4.964587, 5.378672, 14.009634], [3.335402, 2.590562, 6.031178], [3.306901, 2.588172, 14.038057], [3.118149, 2.826761, 22.117212], [0.00497, -0.010674, -0.013953], [5.552425, 5.581, 8.013626], [5.512194, 5.592969, 16.021833], [2.761925, 2.7905, 8.013626], [2.731179, 2.783663, 16.017625], [5.54375, 5.583801, 4.018473], [5.538138, 5.581, 12.020439], [5.502248, 5.601573, 20.00133], [2.786296, 2.78747, 4.032556], [2.747638, 2.7905, 12.020439], [2.649033, 2.772657, 20.011033], [2.779437, 5.364989, 1.995135], [2.814976, 5.319565, 10.000984], [2.755919, 5.310101, 18.021025], [5.517168, 2.552832, 1.980457], [5.485087, 2.529065, 10.033081], [5.438773, 2.572004, 18.101949], [2.702505, 0.259405, 6.01752], [2.680299, 0.261435, 14.039894], [0.037941, 3.050381, 5.997499], [0.010188, 3.051935, 14.007797], [-0.066402, 3.029146, 22.037371], [1.203993, 1.546371, 23.7763], [1.285219, 1.431754, 31.833945], [1.274551, 1.444509, 39.715205], [4.02515, 1.291774, 24.135317], [4.073247, 1.363351, 31.929063], [4.063193, 1.357231, 39.85135], [3.878709, 1.247916, 0.387759], [1.418431, 4.265528, 23.887526], [1.352197, 4.217759, 31.928907], [1.360635, 4.230301, 39.821543], [4.279781, 4.040639, 24.26554], [4.140225, 4.149355, 32.024026], [4.14789, 4.143004, 39.952264], [4.302046, 3.980749, 0.457777], [0.081521, 0.109593, 26.021849], [-0.024329, 0.080406, 33.909399], [0.02401, 0.097492, 41.810772], [2.515355, 2.731088, 25.99663], [2.631697, 2.737949, 33.905155], [2.56648, 2.734158, 41.813212], [1.283082, 1.439689, 28.13487], [1.281735, 1.427206, 35.980608], [1.272081, 1.456957, 43.938473], [4.074215, 1.35741, 27.944296], [4.076711, 1.360973, 35.884614], [4.059374, 1.349662, 43.725772], [1.37134, 4.233005, 28.022153], [1.349376, 4.220181, 35.886567], [1.386398, 4.243292, 43.83305], [4.159732, 4.145595, 27.843326], [4.144352, 4.153948, 35.790573], [4.168049, 4.132606, 43.59766], [5.275868, 5.423924, 22.124607], [5.430848, 5.495659, 29.950641], [5.450416, 5.500748, 37.861783], [5.339033, 5.446697, 45.714623], [2.832476, 2.84707, 29.956354], [2.79439, 2.843205, 37.866026], [2.979543, 2.847621, 45.80364], [5.503568, 5.618964, 24.031875], [5.503222, 5.581055, 31.928985], [5.508679, 5.584803, 39.838475], [2.744095, 2.805149, 24.038044], [2.712722, 2.790555, 31.928985], [2.710282, 2.792713, 39.843195], [2.739817, 2.813491, 0.024222], [5.514694, 5.584196, 27.981779], [5.503544, 5.581077, 35.885591], [5.506147, 5.585783, 43.778249], [2.711035, 2.790455, 27.987289], [2.713044, 2.790577, 35.885591], [2.729214, 2.799535, 43.791378], [2.73163, 5.557438, 26.022958], [2.715161, 5.578571, 33.907246], [2.717423, 5.579769, 41.807066], [5.525178, 2.791551, 26.049373], [5.50607, 2.787958, 33.907487], [5.512627, 2.789084, 41.811411], [2.703558, 0.098295, 22.02717], [2.717574, 0.003756, 29.962803], [2.710926, 0.002583, 37.863935], [2.701254, 0.066538, 45.732936], [5.498695, 2.795839, 29.964285], [5.501017, 2.793196, 37.863694], [5.481249, 2.83801, 45.735439]]}}, "run_times": ["r²SCAN relaxation of a strained layer in the DFT code, 4 runs (20 atoms): 76 to 139 s each on 16 vCPUs (Intel Xeon).", "r²SCAN bands and permittivity of a strained layer in the DFT code, 2 runs (20 atoms): 162 to 248 s each on 16 vCPUs (Intel Xeon).", "r²SCAN, HSE06, dielectric-dependent hybrid and spin–orbit levels of a strained layer in the DFT code, 2 runs (20 atoms): 197 to 270 s each on 16 vCPUs (Intel Xeon).", "r²SCAN relaxation of the superlattice (120 atoms): 432 s on 16 vCPUs (Intel Xeon)."]}